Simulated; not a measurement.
{"material": "amorphous Sc₀.₇Ga₀.₃O₁.₅ on Si", "family": "amorphous insulators on silicon, germanium and other cubic channels", "design": {"channel": "Si", "host": "Sc", "guest": "Ga", "share": 0.3, "nitrogen": 0}, "what": "one periodic stack of amorphous Sc₀.₇Ga₀.₃O₁.₅ and Si(001), with two interfaces", "formula": "Ga15Sc35O91Si88", "method": "A stack is periodic, with two abrupt interfaces on Si(001), and has no native oxide, interlayer, hydrogen or fixed charge. The insulator has just enough extra anions to take the electrons of the faces' cut bonds. The insulator was melted and quenched between the faces by the learned potential PET-MAD, with every mass set to 25 u, under restraints that keep the channel whole, its back bonds free of anions, the anions apart and the film unpolarised. Then r²SCAN relaxed it for up to about eight steps at one k-point, with the channel's inner planes held, and lined up the two sides by the potentials at their atoms. The insulator's edges are medians over 6 cells of the glass alone, which PET-MAD quenched and r²SCAN relaxed. They are from PBE0 with 1/ε∞ of exact exchange, in one snapshot of PET-MAD's zero-point and 300 K vibrations. The channel's edges are HSE06's at r²SCAN's lattice, with the valence edge raised as spin–orbit coupling raises r²SCAN's. The code is our DFT code, but for the channel's lattice and spin–orbit shift and the glass's ε∞, which are VASP's.", "check_against_measurements": {"summary": "This method failed its check, against internal photoemission from one group on 12 channels and photoemission from seven groups on silicon. Between channels, a change in the insulator's conduction edge over the channel's valence edge was 0.68 eV off (root mean square), where 0.5 was allowed and predicting no change gives 0.70. A change of insulator was 0.69 eV off for electrons, against 0.64, and 0.87 for holes, against 0.92. Without silica, both were about twice as far off as predicting no change. Against internal photoemission, the conduction edges of insulators other than silica lay 0.5 eV too low on silicon, on average, and 0.5 eV too high on germanium. Barriers for holes were 0.7 eV too high on average, and Al₂O₃'s and HfO₂'s on silicon 0.9 to 2.3 eV too high. Nine of the alloy channels weren't compared, SiGe among them. The channel's gap, which the barrier for electrons subtracts, is unchecked, as are the density, the permittivity and the bonds.", "properties": {}}, "caveats": ["The potential feels no long-range field, and it sets where the ions near the interface end up, and so the interface's dipole. Melting eight pairs again in r²SCAN moved their mean barriers by up to 0.7 eV, and the standard errors leave that out.", "A stack has a gap if r²SCAN gives it over 0.3 eV at its one k-point. The others are averaged in, and the mean is unsound if they are the majority.", "By our own rule, a cell is partly crystallised if its cations' strongest Bragg peak is over half a perfect crystal's. Glassy ones have 0.15 to 0.4 of it, and some lie between.", "The hybrid's gaps of these glasses can miss those of real films by about 2 eV either way. Silica's is 9.9 eV against a measured 8.9 (Afanas'ev and Stesmans, 2000)."], "against_photoemission": "This very pair wasn't compared. In the check's Sc₂O₃ on Si, the insulator's conduction edge over the channel's valence edge is 0.33 eV below one group's measured value, and the barrier for holes is 0.51 eV above what follows from that group's gap of the insulator. This design may miss by another amount.", "this_stack": {"electron_barrier_ev": 1.153, "hole_barrier_ev": 3.441, "r2scan_gap_at_one_k_point_ev": 0.111}, "mean_of_all_stacks": {"electron_barrier_ev": 1.054, "hole_barrier_ev": 3.539, "percent_with_a_gap": 80.0}, "partly_crystallised": false, "strongest_bragg_peak_of_the_cations": 0.182, "mean_atom_of_the_channel_faces": {"bonds_to_insulator_anions": 2.062, "bonds_to_insulator_cations": 0.062, "bonds_along_the_face": 0.0, "share_with_under_four_bonds": 0.0}, "largest_force_left_ev_angstrom": 0.08, "quench_ps": 13.8, "structure_from_learned_potential": {"lattice_angstrom": [[10.88, 0.0, 0.0], [0.0, 10.88, 0.0], [0.0, 0.0, 32.493]], "sites_fractional": [["Si", 0.0255, 0.0175, 0.4186], ["Si", 0.2, 0.2463, 0.4417], ["Si", 0.966, 0.4769, 0.4188], ["Si", 0.2821, 0.7697, 0.4134], ["Si", 0.4694, 0.9895, 0.4111], ["Si", 0.785, 0.2458, 0.4262], ["Si", 0.5082, 0.5125, 0.4235], ["Si", 0.71, 0.7268, 0.4218], ["Si", 0.1266, 0.3701, 0.3817], ["Si", 0.3538, 0.1365, 0.3772], ["Si", 0.1304, 0.8758, 0.3762], ["Si", 0.3825, 0.6191, 0.375], ["Si", 0.6246, 0.3611, 0.3852], ["Si", 0.885, 0.1246, 0.3759], ["Si", 0.6219, 0.8752, 0.376], ["Si", 0.861, 0.6235, 0.3789], ["Si", 0.0048, 0.2533, 0.335], ["Si", 0.2504, 0.0022, 0.3337], ["Si", 0.996, 0.7481, 0.3372], ["Si", 0.2476, 0.4965, 0.3365], ["Si", 0.4976, 0.2476, 0.3378], ["Si", 0.7523, 0.0004, 0.3357], ["Si", 0.5013, 0.7491, 0.3335], ["Si", 0.7415, 0.4919, 0.3373], ["Si", 0.125, 0.125, 0.293], ["Si", 0.375, 0.375, 0.293], ["Si", 0.125, 0.625, 0.293], ["Si", 0.375, 0.875, 0.293], ["Si", 0.625, 0.125, 0.293], ["Si", 0.875, 0.375, 0.293], ["Si", 0.625, 0.625, 0.293], ["Si", 0.875, 0.875, 0.293], ["Si", 0.0, 0.0, 0.2511], ["Si", 0.25, 0.25, 0.2511], ["Si", 0.0, 0.5, 0.2511], ["Si", 0.25, 0.75, 0.2511], ["Si", 0.5, 0.0, 0.2511], ["Si", 0.75, 0.25, 0.2511], ["Si", 0.5, 0.5, 0.2511], ["Si", 0.75, 0.75, 0.2511], ["Si", 0.125, 0.375, 0.2093], ["Si", 0.375, 0.125, 0.2093], ["Si", 0.125, 0.875, 0.2093], ["Si", 0.375, 0.625, 0.2093], ["Si", 0.625, 0.375, 0.2093], ["Si", 0.875, 0.125, 0.2093], ["Si", 0.625, 0.875, 0.2093], ["Si", 0.875, 0.625, 0.2093], ["Si", 0.0, 0.25, 0.1674], ["Si", 0.25, 0.0, 0.1674], ["Si", 0.0, 0.75, 0.1674], ["Si", 0.25, 0.5, 0.1674], ["Si", 0.5, 0.25, 0.1674], ["Si", 0.75, 0.0, 0.1674], ["Si", 0.5, 0.75, 0.1674], ["Si", 0.75, 0.5, 0.1674], ["Si", 0.125, 0.125, 0.1256], ["Si", 0.375, 0.375, 0.1256], ["Si", 0.125, 0.625, 0.1256], ["Si", 0.375, 0.875, 0.1256], ["Si", 0.625, 0.125, 0.1256], ["Si", 0.875, 0.375, 0.1256], ["Si", 0.625, 0.625, 0.1256], ["Si", 0.875, 0.875, 0.1256], ["Si", 0.9986, 0.0021, 0.0822], ["Si", 0.2534, 0.2486, 0.0812], ["Si", 0.0089, 0.4927, 0.0861], ["Si", 0.2498, 0.752, 0.0853], ["Si", 0.5008, 0.0005, 0.0813], ["Si", 0.7499, 0.2507, 0.0839], ["Si", 0.4986, 0.5017, 0.0831], ["Si", 0.7451, 0.7558, 0.0829], ["Si", 0.1306, 0.3775, 0.0394], ["Si", 0.3844, 0.1328, 0.0371], ["Si", 0.1372, 0.8831, 0.0428], ["Si", 0.3711, 0.629, 0.0429], ["Si", 0.6319, 0.3836, 0.0426], ["Si", 0.8691, 0.1253, 0.04], ["Si", 0.6213, 0.8747, 0.0361], ["Si", 0.884, 0.6251, 0.0505], ["Si", 0.9772, 0.2744, 0.001], ["Si", 0.28, 0.982, 0.996], ["Si", 0.019, 0.7343, 0.0097], ["Si", 0.2311, 0.5322, 0.9971], ["Si", 0.5272, 0.2571, 0.9955], ["Si", 0.7197, 0.0308, 0.9941], ["Si", 0.4728, 0.7574, 0.9955], ["Si", 0.7844, 0.4945, 0.0051], ["Sc", 0.5456, 0.2367, 0.6896], ["Sc", 0.3369, 0.9047, 0.8155], ["O", 0.9394, 0.795, 0.9746], ["O", 0.4747, 0.4359, 0.5864], ["Sc", 0.1179, 0.6102, 0.9167], ["Sc", 0.8568, 0.7529, 0.5166], ["O", 0.2496, 0.5514, 0.61], ["O", 0.141, 0.3527, 0.4734], ["O", 0.0271, 0.0185, 0.5542], ["Sc", 0.8692, 0.9494, 0.5869], ["O", 0.8486, 0.7774, 0.6969], ["O", 0.4362, 0.4728, 0.4645], ["O", 0.925, 0.8706, 0.8149], ["O", 0.2729, 0.1881, 0.7855], ["O", 0.175, 0.7858, 0.814], ["O", 0.2425, 0.8405, 0.6654], ["Sc", 0.17, 0.0479, 0.7479], ["Sc", 0.1262, 0.6551, 0.5773], ["Sc", 0.3705, 0.334, 0.7665], ["O", 0.2419, 0.7088, 0.4564], ["O", 0.0512, 0.776, 0.5188], ["O", 0.5455, 0.2607, 0.7579], ["O", 0.2715, 0.3141, 0.5528], ["Sc", 0.8924, 0.8718, 0.9243], ["Ga", 0.6826, 0.4923, 0.6735], ["O", 0.7416, 0.7907, 0.4666], ["Ga", 0.9094, 0.4601, 0.8048], ["Sc", 0.3374, 0.7959, 0.7144], ["O", 0.8261, 0.727, 0.8876], ["O", 0.3609, 0.282, 0.7077], ["O", 0.8246, 0.9448, 0.524], ["O", 0.5074, 0.4856, 0.6777], ["O", 0.9625, 0.5044, 0.9059], ["Sc", 0.8818, 0.0254, 0.7713], ["Sc", 0.6855, 0.9766, 0.4839], ["O", 0.7541, 0.5752, 0.9655], ["O", 0.4154, 0.7396, 0.8114], ["O", 0.0454, 0.0919, 0.7932], ["O", 0.4732, 0.5003, 0.7803], ["O", 0.2219, 0.0399, 0.9555], ["O", 0.8621, 0.5147, 0.6682], ["Sc", 0.5946, 0.5359, 0.8343], ["Sc", 0.895, 0.2637, 0.5866], ["Sc", 0.5993, 0.06, 0.5873], ["Sc", 0.4331, 0.5623, 0.6249], ["O", 0.1096, 0.4026, 0.6969], ["O", 0.2414, 0.2792, 0.6293], ["O", 0.2291, 0.4679, 0.7779], ["O", 0.3805, 0.8762, 0.4264], ["Ga", 0.1519, 0.9183, 0.5358], ["O", 0.4079, 0.0407, 0.6019], ["O", 0.306, 0.9285, 0.7549], ["Ga", 0.1177, 0.655, 0.485], ["Sc", 0.0789, 0.8962, 0.8568], ["O", 0.9591, 0.9563, 0.4577], ["O", 0.119, 0.2634, 0.8698], ["Sc", 0.0264, 0.7936, 0.6724], ["Sc", 0.8555, 0.574, 0.5997], ["O", 0.1034, 0.1286, 0.4447], ["O", 0.0593, 0.6537, 0.7226], ["O", 0.5288, 0.0421, 0.454], ["Sc", 0.9389, 0.0871, 0.5031], ["O", 0.9401, 0.2605, 0.5266], ["O", 0.9068, 0.6376, 0.7905], ["O", 0.9036, 0.5816, 0.5381], ["O", 0.6798, 0.5567, 0.7288], ["O", 0.0765, 0.7762, 0.9008], ["Sc", 0.0441, 0.7697, 0.7735], ["Sc", 0.0037, 0.4287, 0.5155], ["O", 0.555, 0.227, 0.6269], ["O", 0.6812, 0.9201, 0.6299], ["O", 0.7849, 0.7607, 0.5758], ["O", 0.5733, 0.9831, 0.5314], ["Ga", 0.9834, 0.0841, 0.6704], ["O", 0.5258, 0.2132, 0.549], ["O", 0.3203, 0.6119, 0.7138], ["Ga", 0.607, 0.3359, 0.5825], ["O", 0.4885, 0.3468, 0.9586], ["O", 0.7154, 0.9232, 0.7594], ["O", 0.9555, 0.2326, 0.6453], ["O", 0.4995, 0.6683, 0.9574], ["O", 0.9891, 0.0085, 0.8965], ["O", 0.6217, 0.143, 0.9844], ["O", 0.9754, 0.945, 0.6397], ["Ga", 0.0473, 0.4211, 0.8598], ["O", 0.7149, 0.3275, 0.6941], ["O", 0.7643, 0.1658, 0.7814], ["Sc", 0.4811, 0.5089, 0.9257], ["Sc", 0.1104, 0.1273, 0.9177], ["Sc", 0.5729, 0.8092, 0.783], ["Ga", 0.4976, 0.5776, 0.7287], ["Sc", 0.4249, 0.0907, 0.5046], ["O", 0.275, 0.518, 0.9495], ["O", 0.6697, 0.7013, 0.8189], ["O", 0.1724, 0.5395, 0.8631], ["O", 0.614, 0.6173, 0.4341], ["O", 0.8946, 0.4159, 0.7484], ["O", 0.4752, 0.747, 0.613], ["O", 0.1313, 0.1298, 0.6953], ["O", 0.7729, 0.1491, 0.4656], ["Sc", 0.6023, 0.0822, 0.7682], ["Sc", 0.7288, 0.936, 0.6951], ["O", 0.0009, 0.685, 0.6205], ["O", 0.4288, 0.5193, 0.8648], ["O", 0.5162, 0.7539, 0.7253], ["O", 0.1132, 0.6308, 0.9873], ["O", 0.8773, 0.365, 0.4393], ["Sc", 0.921, 0.3575, 0.6896], ["Sc", 0.3396, 0.8758, 0.6144], ["O", 0.7376, 0.4356, 0.8127], ["O", 0.7624, 0.3908, 0.5893], ["O", 0.7682, 0.9753, 0.9519], ["O", 0.7842, 0.1114, 0.5867], ["Ga", 0.6466, 0.7628, 0.6116], ["Ga", 0.8017, 0.568, 0.9117], ["Sc", 0.3047, 0.402, 0.5004], ["O", 0.2228, 0.0184, 0.854], ["O", 0.3762, 0.8701, 0.9843], ["Ga", 0.177, 0.5291, 0.7277], ["O", 0.2804, 0.997, 0.5142], ["O", 0.5867, 0.065, 0.7055], ["O", 0.6748, 0.6017, 0.6274], ["O", 0.5093, 0.9703, 0.806], ["Ga", 0.1857, 0.3991, 0.5937], ["O", 0.0212, 0.4237, 0.5841], ["O", 0.3285, 0.2293, 0.4686], ["Ga", 0.1641, 0.1627, 0.8274], ["Sc", 0.8554, 0.6147, 0.7252], ["Sc", 0.3841, 0.2245, 0.5941], ["O", 0.8757, 0.3817, 0.9921], ["Ga", 0.2111, 0.2746, 0.6833], ["O", 0.9978, 0.5566, 0.4614], ["Ga", 0.8274, 0.7381, 0.8311], ["Sc", 0.7167, 0.3397, 0.7613], ["O", 0.0284, 0.225, 0.9583], ["O", 0.1708, 0.5416, 0.5245], ["Sc", 0.3103, 0.5846, 0.8226], ["O", 0.6527, 0.514, 0.8926], ["O", 0.049, 0.9088, 0.7343], ["O", 0.2163, 0.8143, 0.576], ["O", 0.8605, 0.0609, 0.7086]]}, "structure_after_r2scan": {"lattice_angstrom": [[10.88, 0.0, 0.0], [0.0, 10.88, 0.0], [0.0, 0.0, 32.493]], "sites_fractional": [["Si", 0.026, 0.0182, 0.4178], ["Si", 0.1967, 0.2521, 0.4412], ["Si", 0.9649, 0.4755, 0.4182], ["Si", 0.2803, 0.7682, 0.4132], ["Si", 0.4689, 0.9862, 0.4118], ["Si", 0.7837, 0.2446, 0.425], ["Si", 0.5064, 0.5136, 0.4233], ["Si", 0.7089, 0.7261, 0.4211], ["Si", 0.1284, 0.3706, 0.3804], ["Si", 0.3647, 0.1303, 0.3732], ["Si", 0.1275, 0.8731, 0.3767], ["Si", 0.3814, 0.6189, 0.3751], ["Si", 0.624, 0.3619, 0.3861], ["Si", 0.8842, 0.1236, 0.3758], ["Si", 0.6224, 0.8754, 0.3753], ["Si", 0.8606, 0.6237, 0.3779], ["Si", 0.0042, 0.2522, 0.335], ["Si", 0.246, 0.9997, 0.3339], ["Si", 0.9955, 0.7475, 0.3366], ["Si", 0.2485, 0.4974, 0.336], ["Si", 0.5014, 0.2523, 0.337], ["Si", 0.7522, 0.001, 0.3354], ["Si", 0.4998, 0.7485, 0.3337], ["Si", 0.7405, 0.491, 0.3374], ["Si", 0.125, 0.125, 0.293], ["Si", 0.375, 0.375, 0.293], ["Si", 0.125, 0.625, 0.293], ["Si", 0.375, 0.875, 0.293], ["Si", 0.625, 0.125, 0.293], ["Si", 0.875, 0.375, 0.293], ["Si", 0.625, 0.625, 0.293], ["Si", 0.875, 0.875, 0.293], ["Si", 0.0, 0.0, 0.2511], ["Si", 0.25, 0.25, 0.2511], ["Si", 0.0, 0.5, 0.2511], ["Si", 0.25, 0.75, 0.2511], ["Si", 0.5, 0.0, 0.2511], ["Si", 0.75, 0.25, 0.2511], ["Si", 0.5, 0.5, 0.2511], ["Si", 0.75, 0.75, 0.2511], ["Si", 0.125, 0.375, 0.2093], ["Si", 0.375, 0.125, 0.2093], ["Si", 0.125, 0.875, 0.2093], ["Si", 0.375, 0.625, 0.2093], ["Si", 0.625, 0.375, 0.2093], ["Si", 0.875, 0.125, 0.2093], ["Si", 0.625, 0.875, 0.2093], ["Si", 0.875, 0.625, 0.2093], ["Si", 0.0, 0.25, 0.1674], ["Si", 0.25, 0.0, 0.1674], ["Si", 0.0, 0.75, 0.1674], ["Si", 0.25, 0.5, 0.1674], ["Si", 0.5, 0.25, 0.1674], ["Si", 0.75, 0.0, 0.1674], ["Si", 0.5, 0.75, 0.1674], ["Si", 0.75, 0.5, 0.1674], ["Si", 0.125, 0.125, 0.1256], ["Si", 0.375, 0.375, 0.1256], ["Si", 0.125, 0.625, 0.1256], ["Si", 0.375, 0.875, 0.1256], ["Si", 0.625, 0.125, 0.1256], ["Si", 0.875, 0.375, 0.1256], ["Si", 0.625, 0.625, 0.1256], ["Si", 0.875, 0.875, 0.1256], ["Si", 0.9985, 0.0012, 0.082], ["Si", 0.2523, 0.2475, 0.0818], ["Si", 0.0063, 0.4951, 0.0856], ["Si", 0.2476, 0.7535, 0.0848], ["Si", 0.4979, 0.002, 0.0815], ["Si", 0.7483, 0.2523, 0.0842], ["Si", 0.4984, 0.5026, 0.0837], ["Si", 0.7448, 0.7563, 0.0831], ["Si", 0.1276, 0.3731, 0.0402], ["Si", 0.3811, 0.1339, 0.0366], ["Si", 0.1339, 0.8819, 0.0407], ["Si", 0.3719, 0.6296, 0.0435], ["Si", 0.6312, 0.3866, 0.0427], ["Si", 0.8666, 0.1249, 0.041], ["Si", 0.6172, 0.8735, 0.0373], ["Si", 0.8819, 0.6278, 0.0489], ["Si", 0.9722, 0.2723, 0.002], ["Si", 0.2794, 0.9816, 0.9958], ["Si", 0.0211, 0.7289, 0.0073], ["Si", 0.2345, 0.5242, 0.0007], ["Si", 0.5266, 0.2597, 0.9967], ["Si", 0.7126, 0.0323, 0.998], ["Si", 0.4706, 0.7579, 0.9958], ["Si", 0.7835, 0.4948, 0.0044], ["Sc", 0.5459, 0.24, 0.6895], ["Sc", 0.3332, 0.8753, 0.8146], ["O", 0.9514, 0.7755, 0.9668], ["O", 0.462, 0.4355, 0.5904], ["Sc", 0.1283, 0.5806, 0.9207], ["Sc", 0.8532, 0.7511, 0.516], ["O", 0.2391, 0.5516, 0.609], ["O", 0.136, 0.3535, 0.4735], ["O", 0.0218, 0.0149, 0.5542], ["Sc", 0.8602, 0.9457, 0.5863], ["O", 0.8565, 0.7723, 0.694], ["O", 0.4322, 0.4765, 0.4643], ["O", 0.9396, 0.8673, 0.8144], ["O", 0.2724, 0.1769, 0.786], ["O", 0.1796, 0.7445, 0.819], ["O", 0.2341, 0.8366, 0.6638], ["Sc", 0.1674, 0.043, 0.7474], ["Sc", 0.1268, 0.6593, 0.5756], ["Sc", 0.3734, 0.324, 0.7674], ["O", 0.241, 0.7072, 0.4563], ["O", 0.0486, 0.7746, 0.5187], ["O", 0.5426, 0.2458, 0.7566], ["O", 0.2638, 0.3145, 0.5524], ["Sc", 0.8647, 0.8657, 0.9264], ["Ga", 0.6902, 0.4915, 0.6724], ["O", 0.7418, 0.7918, 0.4655], ["Ga", 0.9066, 0.4594, 0.8048], ["Sc", 0.3044, 0.7614, 0.7128], ["O", 0.8514, 0.7185, 0.884], ["O", 0.3583, 0.2774, 0.708], ["O", 0.8186, 0.9441, 0.5232], ["O", 0.5196, 0.4657, 0.6762], ["O", 0.9584, 0.4874, 0.9059], ["Sc", 0.8857, 0.0187, 0.7696], ["Sc", 0.6805, 0.9774, 0.4836], ["O", 0.7529, 0.5726, 0.9637], ["O", 0.4263, 0.7165, 0.8112], ["O", 0.0395, 0.1059, 0.7874], ["O", 0.4955, 0.4792, 0.7749], ["O", 0.2225, 0.0382, 0.9543], ["O", 0.8688, 0.5072, 0.6682], ["Sc", 0.5863, 0.5465, 0.8333], ["Sc", 0.888, 0.2633, 0.5865], ["Sc", 0.5946, 0.0634, 0.5877], ["Sc", 0.4145, 0.5567, 0.6315], ["O", 0.1026, 0.3918, 0.7002], ["O", 0.2389, 0.2865, 0.63], ["O", 0.2438, 0.4723, 0.7761], ["O", 0.3778, 0.8758, 0.4262], ["Ga", 0.1495, 0.92, 0.5353], ["O", 0.4031, 0.0408, 0.6015], ["O", 0.259, 0.8828, 0.7573], ["Ga", 0.1145, 0.6547, 0.4841], ["Sc", 0.0894, 0.856, 0.8652], ["O", 0.9646, 0.961, 0.4585], ["O", 0.102, 0.2377, 0.8697], ["Sc", 0.0261, 0.7938, 0.6692], ["Sc", 0.8554, 0.5719, 0.5985], ["O", 0.1107, 0.1294, 0.4396], ["O", 0.0998, 0.6692, 0.7212], ["O", 0.5243, 0.044, 0.4541], ["Sc", 0.9332, 0.0855, 0.504], ["O", 0.9348, 0.2597, 0.5263], ["O", 0.9202, 0.6363, 0.7871], ["O", 0.8953, 0.5786, 0.536], ["O", 0.6812, 0.5774, 0.7239], ["O", 0.156, 0.7431, 0.9032], ["Sc", 0.0629, 0.7762, 0.7731], ["Sc", 0.9976, 0.428, 0.5152], ["O", 0.5521, 0.2249, 0.6261], ["O", 0.6785, 0.9175, 0.6271], ["O", 0.7792, 0.7589, 0.574], ["O", 0.5683, 0.9894, 0.5311], ["Ga", 0.9849, 0.084, 0.6692], ["O", 0.5161, 0.2198, 0.5484], ["O", 0.3257, 0.5769, 0.6985], ["Ga", 0.5972, 0.3412, 0.5834], ["O", 0.4955, 0.3471, 0.958], ["O", 0.7155, 0.9137, 0.7544], ["O", 0.9565, 0.2325, 0.6441], ["O", 0.4999, 0.671, 0.957], ["O", 0.9905, 0.9725, 0.9009], ["O", 0.6195, 0.1449, 0.9854], ["O", 0.9674, 0.9455, 0.6387], ["Ga", 0.0356, 0.4003, 0.8611], ["O", 0.7153, 0.3271, 0.6965], ["O", 0.76, 0.1569, 0.7809], ["Sc", 0.4832, 0.5094, 0.9266], ["Sc", 0.0956, 0.1128, 0.9202], ["Sc", 0.5707, 0.7956, 0.7771], ["Ga", 0.4995, 0.5642, 0.7256], ["Sc", 0.4208, 0.0956, 0.5046], ["O", 0.2806, 0.5041, 0.9532], ["O", 0.6785, 0.7057, 0.8159], ["O", 0.1724, 0.4991, 0.8663], ["O", 0.6119, 0.6186, 0.434], ["O", 0.8878, 0.4149, 0.749], ["O", 0.4704, 0.7383, 0.6158], ["O", 0.1371, 0.1194, 0.6925], ["O", 0.7689, 0.1488, 0.4646], ["Sc", 0.602, 0.0702, 0.7644], ["Sc", 0.7365, 0.9405, 0.6917], ["O", 0.998, 0.6882, 0.6173], ["O", 0.4266, 0.5162, 0.8652], ["O", 0.487, 0.7393, 0.7236], ["O", 0.1152, 0.6189, 0.9891], ["O", 0.8765, 0.3637, 0.4379], ["Sc", 0.9133, 0.3464, 0.6919], ["Sc", 0.3402, 0.8743, 0.615], ["O", 0.7352, 0.4408, 0.8127], ["O", 0.7549, 0.39, 0.5887], ["O", 0.7555, 0.9735, 0.9551], ["O", 0.7799, 0.1107, 0.5855], ["Ga", 0.6416, 0.7577, 0.6111], ["Ga", 0.8045, 0.5606, 0.9104], ["Sc", 0.3009, 0.4049, 0.5005], ["O", 0.2101, 0.991, 0.8471], ["O", 0.3771, 0.8718, 0.9836], ["Ga", 0.1843, 0.5182, 0.7254], ["O", 0.274, 0.0039, 0.5131], ["O", 0.5925, 0.064, 0.7015], ["O", 0.6848, 0.6025, 0.6273], ["O", 0.4925, 0.953, 0.7952], ["Ga", 0.1774, 0.3994, 0.5933], ["O", 0.0137, 0.424, 0.5826], ["O", 0.3265, 0.2347, 0.4666], ["Ga", 0.1573, 0.1449, 0.8268], ["Sc", 0.8561, 0.614, 0.7247], ["Sc", 0.3775, 0.2264, 0.5943], ["O", 0.8743, 0.3816, 0.9915], ["Ga", 0.2083, 0.2703, 0.6838], ["O", 0.9958, 0.5564, 0.4602], ["Ga", 0.8371, 0.7358, 0.8276], ["Sc", 0.7095, 0.3317, 0.7647], ["O", 0.0168, 0.2167, 0.9588], ["O", 0.1671, 0.5418, 0.5237], ["Sc", 0.2915, 0.5798, 0.8281], ["O", 0.6514, 0.5246, 0.8905], ["O", 0.0303, 0.918, 0.7346], ["O", 0.2203, 0.8167, 0.5745], ["O", 0.8588, 0.0714, 0.7066]]}, "definitions": "The barrier for holes is the channel's valence edge less the insulator's, and that for electrons is the insulator's conduction edge less the channel's. By our own rule, the glass's valence edge passes over one filled level for every 20 anions, which in oxides usually puts it 0.2 to 0.7 eV under the highest, and with nitrogen can put it further. Its conduction edge passes over up to as many empty levels that are spread over fewer than ten atoms.", "run_times": ["r²SCAN and HSE06 on the channel's crystal in our DFT code (8 atoms): 26 s on 16 vCPUs (Intel Xeon).", "melt, quench and vibrations of the glass with PET-MAD, 6 runs (110 atoms): 2,546 to 2,725 s each on 4 vCPUs (Intel Xeon).", "r²SCAN relaxation of the glass in our DFT code, 6 runs (110 atoms): 106 to 721 s each on 16 vCPUs (AMD EPYC, Intel Xeon).", "levels of the glass in our DFT code, once with HSE06 and twice with dielectric-dependent PBE0, 6 runs (110 atoms): 258 to 551 s each on 16 vCPUs (AMD EPYC, Intel Xeon).", "melt and quench of the insulator on the channel with PET-MAD, 10 runs (229 atoms): 503 to 1,464 s each on 16 vCPUs (AMD EPYC, Intel Xeon).", "r²SCAN relaxation of the stack in our DFT code, 10 runs (229 atoms): 102 to 337 s each on 16 vCPUs (AMD EPYC, Intel Xeon)."]}